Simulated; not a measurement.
{"formula": "ErSF", "space_group": "P4/nmm", "property": "phonon spectrum", "method": {"name": "harmonic phonons by finite displacements in r²SCAN", "program": "Our DFT code for the forces and phonopy 4.13 for the interpolation, with our own scripts for the force constants and sums", "known_error": "In our tests of r²SCAN on insulators without moments, the highest optical frequency at Γ, without any longitudinal shift, was typically 1.3% from the measured one (91 crystals) and the entropy at 298 K 1.2% (62), with nine in ten within about 6 and 4%, but one soft polar mode was 30% too low."}, "notes": ["The force constants are from frozen waves at 12 distinct wavevectors, on a superlattice that is at least 13 Å across.", "The LO–TO splitting is from Born charges and ε∞ found by perturbation theory in our DFT code with r²SCAN.", "The optical frequencies at Γ are without the shift of the longitudinal modes.", "The sums over the modes are given whether or not the crystal survives to each temperature, and leave out anharmonicity and thermal expansion.", "The sums also lack the part of the 4f electrons that are held in the core.", "An instability between the calculated wavevectors could be missed, as could a weak one to a uniform strain.", "The Debye temperature is that of a Debye spectrum with the same mean frequency, and can lie far from the usual one, which rests on the sound waves.", "The dispersion's lines are in the reciprocal axes of the conventional cell, and run from Γ up to the wave that doubles the primitive cell. A point with * is interpolated, which is least sure for the lowest branches, and can make a real mode imaginary. At ζ = 0 the longitudinal modes have their shift for that direction.", "Our tests of these vibrations against measurement had no crystal with a partly filled 4f shell in the core.", "The remaining notes are on the crystal's structure and ground state.", "Er is calculated as trivalent, with its 4f electrons held in the core, so their moment and levels are left out. Its PAW file is pslibrary's, regenerated with an added f projector that was set by agreement with VASP.", "The gap in r²SCAN is typically 20 to 30% too narrow, by our tests."], "caution": "The crystal's structure or ground state is in some doubt; see the notes after the results.", "values": {"has_imaginary_modes": false, "highest_frequency_cm-1": 437, "optical_frequencies_at_gamma_cm-1": [86, 86, 158, 196, 196, 196, 224, 224, 275, 275, 282, 297, 345, 345, 379], "highest_longitudinal_frequency_at_gamma_cm-1": 433, "frequencies_at_zone_boundary_cm-1": {"Z": [63, 63, 63, 63, 100, 124, 197, 197, 218, 218, 278, 278, 282, 292, 306, 345, 345, 437], "R": [91, 91, 96, 96, 163, 163, 204, 204, 242, 242, 273, 273, 292, 292, 337, 337, 350, 350], "M": [91, 91, 109, 109, 146, 146, 170, 170, 224, 224, 261, 261, 311, 311, 314, 314, 382, 382], "A": [92, 92, 114, 114, 146, 146, 170, 170, 246, 246, 247, 247, 275, 275, 330, 330, 384, 384], "X": [95, 95, 103, 103, 153, 153, 227, 227, 243, 243, 264, 264, 291, 291, 328, 328, 355, 355]}, "dispersion_cm-1": {"(ζ, 0, 0)": {"ζ = 0": [0, 0, 0, 86, 86, 158, 196, 196, 214, 224, 275, 275, 282, 297, 341, 345, 345, 379], "ζ = 1/8*": [32, 37, 57, 88, 99, 153, 198, 201, 217, 229, 273, 275, 282, 299, 341, 341, 344, 378], "ζ = 1/4": [60, 67, 92, 105, 125, 139, 206, 213, 223, 244, 267, 273, 277, 308, 330, 340, 342, 374], "ζ = 3/8*": [84, 86, 96, 122, 140, 146, 218, 228, 228, 257, 267, 267, 268, 313, 320, 334, 345, 367], "ζ = 1/2": [95, 95, 103, 103, 153, 153, 227, 227, 243, 243, 264, 264, 291, 291, 328, 328, 355, 355]}, "(ζ, ζ, 0)": {"ζ = 0": [0, 0, 0, 86, 86, 158, 196, 196, 214, 224, 275, 275, 282, 297, 341, 345, 345, 379], "ζ = 1/8*": [43, 44, 82, 98, 101, 148, 192, 200, 225, 233, 266, 281, 287, 301, 329, 340, 351, 376], "ζ = 1/4": [73, 78, 120, 122, 122, 139, 184, 215, 223, 246, 248, 276, 298, 299, 316, 342, 360, 366], "ζ = 3/8*": [86, 100, 100, 121, 138, 149, 176, 210, 223, 232, 242, 252, 308, 310, 314, 334, 369, 378], "ζ = 1/2": [91, 91, 109, 109, 146, 146, 170, 170, 224, 224, 261, 261, 311, 311, 314, 314, 382, 382]}, "(0, 0, ζ)": {"ζ = 0": [0, 0, 0, 86, 86, 158, 196, 196, 224, 224, 275, 275, 282, 297, 307, 345, 345, 433], "ζ = 1/8*": [18, 18, 30, 85, 85, 155, 196, 196, 223, 223, 275, 275, 282, 296, 307, 345, 345, 434], "ζ = 1/4*": [35, 35, 59, 80, 80, 147, 197, 197, 221, 221, 277, 277, 282, 294, 306, 345, 345, 435], "ζ = 3/8*": [50, 50, 73, 73, 85, 134, 197, 197, 219, 219, 278, 278, 282, 292, 306, 345, 345, 437], "ζ = 1/2": [63, 63, 63, 63, 100, 124, 197, 197, 218, 218, 278, 278, 282, 292, 306, 345, 345, 437]}}, "density_of_states": {"bin_width_cm-1": 25, "percent_of_modes": [0, 1, 3, 12, 8, 7, 4, 4, 9, 10, 8, 10, 6, 9, 8, 2, 0, 0]}, "mean_frequency_cm-1": 224, "mean_frequency_by_element_cm-1": {"Er": 118, "S": 268, "F": 284}, "debye_temperature_of_the_mean_frequency_K": 429, "widest_gap_cm-1": 7, "branch_groups": [{"branches": 6, "range_cm-1": [0, 163], "kinetic_energy_percent": {"Er": 93}}, {"branches": 12, "range_cm-1": [170, 437], "kinetic_energy_percent": {"F": 48, "S": 48}}], "zero_point_energy_meV_per_atom": 41.6, "vibrational_free_energy_meV_per_atom": {"50 K": 41, "100 K": 39, "200 K": 25, "298 K": 1, "600 K": -113, "1000 K": -322}, "vibrational_entropy_J_per_K_mol_atoms": {"50 K": 2.1, "100 K": 7.6, "200 K": 18.9, "298 K": 27.3, "600 K": 43.8, "1000 K": 56.3}, "isochoric_heat_capacity_J_per_K_mol_atoms": {"50 K": 4.6, "100 K": 12.0, "200 K": 19.8, "298 K": 22.4, "600 K": 24.3, "1000 K": 24.7}, "isochoric_specific_heat_at_298_K_J_per_g_K": 0.307, "mean_on_site_force_constant_N_per_m": {"Er": 160, "S": 143, "F": 96}, "rms_displacement_along_one_axis_at_298_K_Å": {"Er": 0.068, "S": 0.071, "F": 0.086}, "rms_displacement_along_one_axis_at_0_K_Å": {"Er": 0.031, "S": 0.046, "F": 0.058}, "rms_displacement_by_axis_at_298_K_Å": {"Er": {"c": 0.073, "perpendicular to c": 0.066}, "S": {"c": 0.073, "perpendicular to c": 0.07}, "F": {"c": 0.082, "perpendicular to c": 0.088}}}, "structure": {"origin_choice": 2, "cell": {"a": 3.722, "c": 6.759}, "sites": [["Er", "2c", 0.25, 0.25, 0.2258], ["S", "2c", 0.25, 0.25, 0.645], ["F", "2a", 0.75, 0.25, 0]], "relaxed_in": "r²SCAN", "starting_structure": "a measured one from the Crystallography Open Database"}, "ground_state": {"method": "r²SCAN", "program": "our DFT code", "energy_above_hull_meV_per_atom": 0, "magnetic_order_without_4f_moments": "none"}, "notes_on_the_results": {"notes": ["The zone's boundary is listed only where a wave doubles the cell. The softest mode there has 85% of its kinetic energy on Er and 15% on S, and moves the atoms mostly perpendicular to c.", "The remaining notes are on the crystal's structure and ground state.", "Learned potentials relaxed some other structures of this formula and put them higher, and DFT didn't calculate them, so one may still be lower."]}, "run_times": {"this_property": ["Our DFT code, r²SCAN single point, 7 runs (6 atoms, 512 k-points): 11 to 37 s each on 4 vCPUs (AMD EPYC), summing to 3.6 min.", "Our DFT code, r²SCAN single point, 31 runs: from 13 s (12 atoms, 256 k-points) to 42 s (24 atoms, 128 k-points) on 16 vCPUs (AMD EPYC), summing to 14 min.", "Our DFT code, r²SCAN DFPT permittivity and Born charges with their ground state (6 atoms, 150 k-points, 600-point k-mesh for the field's response in a reduced basis, 1,568-point k-mesh for the sum of the electric susceptibility): 70 s on 4 vCPUs (AMD EPYC).", "phonopy, phonon spectrum and thermal properties from given force constants (6 atoms): 1 s on 4 vCPUs (Intel Xeon).", "phonopy, phonon density of states from given force constants (6 atoms): 1 s on 4 vCPUs (Intel Xeon).", "phonopy, phonon dispersion from given force constants (6 atoms): 1 s on 4 vCPUs (Intel Xeon).", "Together these used 4.1 vCPU-hours."]}}